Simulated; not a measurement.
{"material": "anatase TiO₂ with 1 Ga for Ti and 1 P for Ti in 8 formula units, in the lowest arrangement found, stress-free", "wanted": "its permittivity, soft modes and gap, as a capacitor's dielectric", "series": ["anatase TiO₂ with 1 M for Ti and 1 P for Ti in 8 formula units, in the lowest arrangement found, stress-free: M changes", "anatase TiO₂ with 1 Ga for Ti in 8 formula units, made neutral, in the lowest arrangement found, stress-free: what makes it neutral changes", "anatase TiO₂ with 1 Ga for Ti and 1 M for Ti in 8 formula units, in the lowest arrangement found, stress-free: M changes", "anatase TiO₂ with n times 1 Ga for Ti and 1 P for Ti, in the lowest arrangement found, stress-free: the share changes"], "method": "Plane-wave PAW DFT in VASP 6.6.1 (a patched build, r10), at 0 K and without spin, in a neutral periodic cell, Ti₆GaPO₁₆. It has a cutoff of 600 eV, mostly the GW potentials, a correction for Pulay stress, and 8 k-points, moved a quarter of a step off Γ. The learned potential PET-MAD relaxed all 3 distinct arrangements of the added and missing atoms. It then searched for distortions from 40 shaken starts, and PBEsol relaxed its lowest minimum. As the cell repeats, its added Ga and P atoms form endless sheets of sites under 4 Å apart. Each functional relaxed the atoms and the lattice itself, and went on downhill wherever a vibration at Γ was unstable, alone or with a strain, whose stiffness was taken from the learned potential. So only distortions with this cell's period were tried. Force constants are by central differences: along all 69 directions in PBEsol, and along the soft and polar ones (19 in r²SCAN+rVV10 and 22 in the LDA) in the others, with PBEsol's between the rest. Optical permittivities and Born charges are by perturbation theory, which VASP doesn't have for meta-GGAs. So each permittivity that is labelled r²SCAN+rVV10 has that functional's structure and forces, but PBEsol's optical part and Born charges on that structure. For fields of 1 MV/cm, the atoms are relaxed at fixed strain under the field's forces on their zero-field Born charges, with the symmetry that the field leaves. Gaps are on a finer mesh through Γ. A hybrid's is for the r²SCAN+rVV10 structure, as PBEsol's gap there plus the hybrid's change from it on a coarse mesh. The dielectric-dependent hybrid is PBE0 with its share of exact exchange set to 1 over PBEsol's mean optical permittivity there. In r²SCAN+rVV10 the force on an atom of Ga has a numerical ripple as it crosses the real-space grid. That was measured by sliding the whole crystal rigidly, at one k-point, and taken off the force constants, though some of it remains in the structure and in the values in a field. ", "definitions": "Permittivities are relative and at fixed strain, for one domain with classical ions at 0 K, and have no part from moving walls, hopping defects or carriers. a, b and c are the conventional axes of the ideal anatase structure, as this cell deforms them. Where it shears them, values along a, b and c are along the three perpendicular directions that lie nearest to them. A mean is a third of the trace. A numerical range is for every force constant being 0.1 eV/Å² stiffer or softer, and a permittivity is given as over a value where a direction that carries a dipole is too flat to resolve. The permittivity between two fields is the change in electric displacement over the change in field, each applied to the relaxed cell. An axis's soft mode is the lowest transverse vibration that gives at least a tenth of the ions' permittivity along it, or else the one that gives most. Where several give about a tenth, a slight change in the forces can change which that is. A negative frequency is an imaginary one. A polar distortion is one that allows a polarisation which the ions on their ideal sites wouldn't, and may be only a dopant's off-centring. Shifts are from the nearest ideal sites, less the anions' mean shift. Their polarisation has no part from the electrons, and includes that of the atoms that move around a dopant or vacancy, which isn't ferroelectricity. Space groups hold within 0.012 Å, and coordinations are Hoppe's effective ones. A cell's framework is the bonds of the cations on Ti's sites, up to 1.3 times each one's mean length. The cell counts as its phase while it keeps most of the ideal framework's bonds, gains few others, and keeps roughly its shape, so it may be tilted, distorted, or rebuilt around a dopant.", "known_errors": ["Against measurements, where the first method is judged by marks that were set beforehand. In these checks alone, a cell with any polar distortion counts as having a 1/ε of 0, since none of the measured crystals is ferroelectric.", "1/ε of rutile, anatase, SnO₂ and GeO₂ at room temperature, in r²SCAN+rVV10, PBEsol and the LDA: 7 values are off by a mean 27%, 31% and 21%, or with signs −23%, −31% and −19% (mark 20%). That misses.", "1/ε of rutile, titanates and BaZrO₃ under 50 K, in r²SCAN+rVV10, PBEsol and the LDA: 6 values are off by a mean 32%, 49% and 31%, or with signs −27%, −49% and −2.7% (mark 20%). That misses.", "1/ε between undoped oxides or their axes, in r²SCAN+rVV10, PBEsol and the LDA: 20 changes are off by 23%, 24% and 26% of their mean size (mark 50%); the sign is right in 20, 20 and 20 of 20 (mark 80%). That passes. Scored again afterwards, with each polar cell's own permittivity: 20 changes are off by 24%, 26% and 26% of their mean size; the sign is right in 20, 19 and 20 of 20.", "1/ε with doping or alloying, in rutile, perovskites and MgO, where Al in rutile has only a sign, in r²SCAN+rVV10, PBEsol and the LDA: 7 changes are off by 132%, 122% and 136% of their mean size (mark 50%); the sign is right in 8, 5 and 7 of 10 (mark 80%). That misses. Scored again afterwards, with each polar cell's own permittivity: 7 changes are off by 62%, 72% and 63% of their mean size; the sign is right in 8, 6 and 7 of 10.", "SrTiO₃'s permittivity between ±1 MV/cm at room temperature, from a fit that is probably extrapolated, and which of two directions in rutile a field lowers more, in r²SCAN+rVV10, PBEsol and the LDA: 1 value is off by 39%, 54% and 17%, or with signs 39%, 54% and 17% (mark 30%); the sign is right in 1, 1 and 1 of 1 (mark 100%). That misses.", "Undoped oxides' soft modes at room temperature, in r²SCAN+rVV10, PBEsol and the LDA: 11 values are off by a mean 17%, 27% and 15%, or with signs −14%, −27% and −9% (mark 15%). That misses.", "Undoped oxides' lattice constants at room temperature, in r²SCAN+rVV10, PBEsol and the LDA: 12 values are off by a mean 0.2%, 0.3% and 1.2%, or with signs −0.2%, −0.3% and −1.2% (mark 0.5%). That passes.", "Undoped oxides' optical permittivity, which for the first method is PBEsol's on its structure, in r²SCAN+rVV10, PBEsol and the LDA: 7 values are off by a mean 15%, 16% and 15%, or with signs 15%, 16% and 15% (mark 10%). That misses.", "Undoped oxides' gaps, mostly optical ones, in HSE06, the dielectric-dependent hybrid, r²SCAN+rVV10, PBEsol and the LDA: 18 values are off by a mean 8%, 6%, 29%, 42% and 40%, or with signs −2.6%, 3.0%, −29%, −42% and −40% (mark 10%); 11 changes are off by 38%, 20%, 38%, 48% and 43% of their mean size (mark 50%); the sign is right in 10, 11, 10, 9 and 10 of 11 (mark 80%). That passes.", "A ferroelectric cell's permittivity is that of one frozen domain. So a dopant or strain that makes it more polar can lower it here, and yet raise it at room temperature, by bringing the Curie point nearer. No such permittivity has a check against measurements.", "A finer k-mesh moved a soft mode's force constant by up to 0.1 eV/Å² in rutile, anatase and SrTiO₃, which is about 3% of a permittivity of 100, and 30% of one of 1,000. Equivalent axes can differ by as much. Four cases were repeated whole on finer meshes, which moved their gaps by under 1%.", "In the first 63 repeats in Quantum ESPRESSO, with other potentials, PBEsol's 1/ε differed by a median 3%. Soft crystals differed more: KTaO₃'s permittivity was about 330 here and 2,500 there, and BaO's 109 and 75.", "A doped cell is one arrangement, and not an average over them. So the arrangement, and the cell's shape, can decide the sign of a change, and of a trend with the share.", "The learned potential slightly favours polar forms. Of the first 135 cells that were searched again from another seed, two ended lower, by 1 and 4 meV per formula unit. "], "doubts": ["Some of these results are doubtful; see the notes after them."], "static_permittivity_along_a_b_c": {"r²SCAN+rVV10": [35.0, 37.0, 16.0], "PBEsol": [37.8, 36.2, 16.5], "LDA": [31.5, 37.9, 17.0]}, "mean_static_permittivity": {"r²SCAN+rVV10": 29.3, "PBEsol": 30.2, "LDA": 28.8}, "principal_static_permittivities": {"r²SCAN+rVV10": [15.8, 34.9, 37.2], "PBEsol": [16.1, 36.0, 38.4], "LDA": [17.0, 31.4, 38.1]}, "optical_permittivity_along_a_b_c": {"PBEsol on the r²SCAN+rVV10 structure": [5.53, 5.98, 4.78], "PBEsol": [5.48, 5.91, 4.74], "LDA": [5.63, 6.07, 4.87]}, "along a (the most polarisable axis in PBEsol)": {"static_permittivity's_numerical_range": {"r²SCAN+rVV10": [34.2, 36.6], "PBEsol": [36.8, 39.7], "LDA": [31.1, 32.2]}, "permittivity_between_fields_of_±1_MV_per_cm": {"r²SCAN+rVV10": 34.8, "PBEsol": 37.8, "LDA": 31.4}, "polarisation_gained_in_each_field_uC_per_cm2": {"r²SCAN+rVV10": [2.98, 3.01], "PBEsol": [3.23, 3.29], "LDA": [2.68, 2.71]}, "energy_stored_in_each_field_J_per_cm3": {"r²SCAN+rVV10": [1.49, 1.5], "PBEsol": [1.61, 1.65], "LDA": [1.33, 1.35]}}, "soft_mode_along_a_b_c_per_cm": {"r²SCAN+rVV10": [235, 294, 298], "PBEsol": [117, 284, 284], "LDA": [145, 288, 98]}, "its_share_of_the_ions'_permittivity": {"r²SCAN+rVV10": [0.19, 0.19, 0.14], "PBEsol": [0.13, 0.15, 0.1], "LDA": [0.12, 0.15, 0.13]}, "the_cell's_lowest_and_highest_optical_vibration_per_cm": {"PBEsol": [46, 1056]}, "gap_eV": {"r²SCAN+rVV10": 2.47, "PBEsol": 2.04, "LDA": 2.14, "HSE06": 3.61, "dielectric-dependent hybrid": 3.75}, "dielectric-dependent_hybrid's_share_of_exact_exchange": 0.184, "space_group": {"r²SCAN+rVV10": "P1, with a polar distortion", "PBEsol": "P1, with a polar distortion", "LDA": "P1, with a polar distortion"}, "a_b_c_A": {"r²SCAN+rVV10": [3.793, 3.661, 9.992], "PBEsol": [3.803, 3.676, 10.037], "LDA": [3.752, 3.623, 9.902]}, "angles_deg": {"r²SCAN+rVV10": [90.4, 90.1, 89.5], "PBEsol": [90.4, 90.3, 89.4], "LDA": [90.4, 89.8, 89.6]}, "volume_per_formula_unit_A3": {"r²SCAN+rVV10": 34.68, "PBEsol": 35.08, "LDA": 33.65}, "mean_polar_shift_of_Ti_along_a_b_c_A": {"r²SCAN+rVV10": [0.011, -0.01, 0.012], "PBEsol": [0.02, -0.017, 0.018], "LDA": [0.005, 0.0, 0.004]}, "polarisation_of_the_ions'_shifts_by_formal_charges_uC_per_cm2": {"r²SCAN+rVV10": 12.9, "PBEsol": 12.9, "LDA": 13.3}, "what_explains_them_in_r²SCAN+rVV10": {"by_element": {"Ti": {"mean_bond_A": 1.917, "shortest_bond_A": 1.765, "coordination": 5.3, "largest_shift_A": 0.26, "mean_PBEsol_born_charge_along_a_b_c_e": [5.99, 6.66, 4.55]}, "Ga": {"mean_bond_A": 1.844, "shortest_bond_A": 1.778, "coordination": 3.8, "largest_shift_A": 0.38, "mean_PBEsol_born_charge_along_a_b_c_e": [2.83, 2.96, 4.23]}, "P": {"mean_bond_A": 1.551, "shortest_bond_A": 1.517, "coordination": 4.0, "largest_shift_A": 0.55, "mean_PBEsol_born_charge_along_a_b_c_e": [3.91, 3.61, 4.83]}, "O": {"largest_shift_A": 0.69, "mean_PBEsol_born_charge_along_a_b_c_e": [-2.67, -2.91, -2.27]}}, "framework's_bonds": {"ideal": 48, "lost": 4, "new": 0}, "valence_edge": {"over_the_mean_potential_at_the_oxygen_cores_eV": 122.81, "elements'_shares": {"O": 0.95, "Ti": 0.05}}, "conduction_edge": {"over_the_mean_potential_at_the_oxygen_cores_eV": 125.28, "elements'_shares": {"Ti": 0.97}}}, "changes": {"from": "anatase TiO₂, stress-free", "1000 over the mean static permittivity": {"r²SCAN+rVV10": 13.1, "PBEsol": 13.9, "LDA": 12.3, "methods_agree_on_the_sign": "yes"}, "the permittivity between fields of ±1 MV/cm along the most polarisable axis": {"r²SCAN+rVV10": -22.5, "PBEsol": -24.8, "LDA": -21.7, "methods_agree_on_the_sign": "yes"}, "the gap, in eV": {"r²SCAN+rVV10": -0.08, "PBEsol": -0.1, "LDA": 0.03, "HSE06": -0.08, "dielectric-dependent hybrid": 0.25, "methods_agree_on_the_sign": "no"}}, "wholly_in_r²SCAN+rVV10": {"method": "The same structure and force constants, with r²SCAN+rVV10's own optical permittivity and Born charges, from finite fields on a k-mesh of their own. In tests in PBEsol, such meshes made the optical permittivity 2 to 3% too low.", "static_permittivity_along_a_b_c": [33.7, 35.6, 15.5], "optical_permittivity_along_a_b_c": [4.99, 5.38, 4.41]}, "r²SCAN+rVV10_structure": {"cell_A": [[3.81, 3.678, -0.019], [3.776, -3.644, 0.01], [0.01, 0.035, -9.992]], "fractional_positions": {"Ti": "0.9853 0.5013 0.5035; 0.5172 0.0009 0.5044; 0.2502 0.2407 0.2717; 0.2435 0.7543 0.7241; 0.7300 0.2672 0.7442; 0.7789 0.7735 0.2436", "Ga": "0.0525 0.9590 0.9872", "P": "0.4313 0.4461 0.0254", "O": "0.9887 0.4876 0.2996; 0.9740 0.5188 0.7001; 0.0165 0.0166 0.8090; 0.5467 0.0327 0.3021; 0.2302 0.2348 0.0558; 0.2797 0.2809 0.4616; 0.5126 0.9879 0.7003; 0.0545 0.9763 0.2590; 0.2116 0.7878 0.5396; 0.2977 0.6748 0.9534; 0.4732 0.4881 0.7252; 0.7890 0.2120 0.5467; 0.7920 0.8123 0.0648; 0.7069 0.7089 0.4574; 0.6520 0.3260 0.9475; 0.4860 0.5114 0.1739"}}, "notes_on_the_results": {"doubts": ["In PBEsol the cell is polar, so its permittivity may be a frozen ferroelectric's, and far from that at room temperature."]}, "run_times": ["a search with the learned potential PET-MAD (24 atoms): 116 s on 16 vCPUs (AMD EPYC).", "PBEsol relaxation in VASP, 2 runs (24 atoms): 132 to 171 s each on 16 vCPUs (AMD EPYC, Intel Xeon).", "PBEsol forces on displaced atoms in VASP, 6 runs (24 atoms): 747 to 1,406 s each on 16 vCPUs (AMD EPYC, Intel Xeon).", "r²SCAN+rVV10 relaxation in VASP, 2 runs (24 atoms): 1,209 to 1,224 s each on 16 vCPUs (AMD EPYC).", "PBEsol permittivity and Born charges by perturbation theory in VASP, 2 runs (24 atoms): 563 to 684 s each on 16 vCPUs (AMD EPYC).", "r²SCAN+rVV10 forces on displaced atoms in VASP, 5 runs (24 atoms): 620 to 1,486 s each on 16 vCPUs (AMD EPYC).", "r²SCAN+rVV10 forces on a crystal that slides across the grid in VASP, 2 runs (24 atoms): 296 to 948 s each on 16 vCPUs (AMD EPYC).", "r²SCAN+rVV10 relaxation under constant forces in VASP, 2 runs (24 atoms): 884 to 1,149 s each on 16 vCPUs (AMD EPYC, Intel Xeon).", "r²SCAN+rVV10 levels on a fine mesh in VASP (24 atoms): 614 s on 16 vCPUs (AMD EPYC).", "PBEsol relaxation under constant forces in VASP, 2 runs (24 atoms): 172 to 176 s each on 16 vCPUs (AMD EPYC).", "PBEsol levels on a fine mesh in VASP, 2 runs (24 atoms): 314 to 345 s each on 16 vCPUs (AMD EPYC).", "LDA relaxation in VASP (24 atoms): 299 s on 16 vCPUs (AMD EPYC).", "LDA forces on displaced atoms in VASP, 4 runs (24 atoms): 63 to 632 s each on 16 vCPUs (AMD EPYC, Intel Xeon).", "LDA permittivity and Born charges by perturbation theory in VASP (24 atoms): 697 s on 16 vCPUs (Intel Xeon).", "LDA relaxation under constant forces in VASP, 2 runs (24 atoms): 94 to 148 s each on 16 vCPUs (AMD EPYC, Intel Xeon).", "LDA levels on a fine mesh in VASP (24 atoms): 322 s on 16 vCPUs (AMD EPYC).", "HSE06 single point in VASP (24 atoms): 652 s on 32 vCPUs (AMD EPYC).", "dielectric-dependent hybrid single point in VASP (24 atoms): 820 s on 32 vCPUs (AMD EPYC).", "r²SCAN+rVV10 permittivity and Born charges in finite fields in VASP (24 atoms): 2,178 s on 32 vCPUs (AMD EPYC)."]}